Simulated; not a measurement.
{"formula": "Ge2SeS3", "space_group": "Cm", "property": "surface energy and band edges", "of": {"face": "(4 0 -1)", "terminations": ["S, with S at 1.14 Å beneath it as cut", "S, with Se at 1.09 Å beneath it as cut"]}, "method": {"name": "r²SCAN+rVV10 on a slab, with HSE06 for the band edges that are marked so", "program": "dft", "known_error": "In our tests on ten faces, ionisation energies were on average 0.4 eV off in HSE06 and 0.8 in r²SCAN, and up to 1.1 and 1.7 too low (MgO), and seven faces' affinities 0.3 and 0.4 eV off on average, and up to 0.9 and 1.2; the surface energy is untested."}, "notes": ["Layers, chains or molecules can stay where the learned potential left them, with forces under the limit, so the outer atoms' moves are unsure.", "The cut isn't flat, but goes round some atoms.", "The cut breaks no bond between nearest neighbours.", "The slab's two sides differ, so its energy and stress are their means, and any pair of numbers is in the order of the terminations.", "The slab is bare and stoichiometric. A learned potential (PET-OMat) chose its cut and starting positions, from which r²SCAN+rVV10 relaxed it, with its middle held. A reconstruction may have been missed.", "The remaining notes are on the crystal's structure and ground state.", "The gap in r²SCAN+rVV10 is typically 20 to 30% too narrow, by our tests."], "values": {"mean_surface_energy_J_per_m2": 0.13, "ionisation_energy_eV": [6.6, 6.34], "electron_affinity_eV": [4.74, 4.48], "ionisation_energy_hse06_eV": [7.06, 6.78], "electron_affinity_hse06_eV": [4.4, 4.12], "mean_tensile_surface_stress_averaged_over_directions_N_per_m": 0.0, "outer_atoms_move_out_from_slab_middle_A": [{"S": 0.04}, {"S": 0.02}]}, "structure": {"cell": {"a": 10.684, "b": 5.924, "c": 6.087, "beta": 123.72}, "sites": [["Ge", "4b", 0, 0.2481, 0], ["Se", "2a", 0.367, 0, 0.6424], ["S", "2a", 0.1325, 0, 0.9321], ["S", "2a", 0.6237, 0, 0.3258], ["S", "2a", 0.8732, 0, 0.0813]], "relaxed_in": "r²SCAN+rVV10", "starting_structure": "a calculated one from the Open Quantum Materials Database", "slab": {"atoms": 42, "thickness_A": 18.5, "surface_cell": {"a": 5.92, "b": 10.64, "gamma": 106.2}}}, "ground_state": {"method": "r²SCAN+rVV10", "program": "dft", "energy_above_hull_meV_per_atom": 42, "magnetic_order": "none"}, "run_times": {"this_property": ["The learned potential PET-OMat, first guess at the structure, which DFT may not use (6 atoms): 7 s on 4 vCPUs (Intel Xeon).", "The learned potential PET-OMat, screening and relaxations of candidate slabs, 5 runs (at most 128 atoms): from 38 s (1 face) to 2.4 min (13 faces) on 16 vCPUs, summing to 5.8 min.", "r²SCAN+rVV10 single point, 9 runs (cell with vacuum): from 17 s (24 atoms, 16 k-points) to 30 s (42 atoms, 12 k-points) on 16 vCPUs (AMD EPYC), summing to 3.6 min.", "r²SCAN+rVV10 single point, 7 runs: from 11 s (6 atoms, 96 k-points) to 28 s (18 atoms, 16 k-points, cell with vacuum) on 4 vCPUs (AMD EPYC), summing to 1.9 min.", "r²SCAN+rVV10 relaxation in a fixed cell, 4 runs (9 k-points, cell with vacuum): from 17 s (18 atoms, 5 steps) to 44 s (42 atoms, 5 steps) on 16 vCPUs (AMD EPYC), summing to 2.0 min.", "r²SCAN+rVV10 single point with band energies, 2 runs (cell with vacuum): 49 s (42 atoms, 8 k-points, bands at 18 k-points) and 51 s (30 atoms, 16 k-points, bands at 26 k-points) on 16 vCPUs (AMD EPYC).", "r²SCAN+rVV10 single point with band energies, 2 runs (6 atoms, bands at 1 k-point): 8 s (48 k-points) and 10 s (60 k-points) on 4 vCPUs (AMD EPYC).", "HSE06 single point with band energies (6 atoms, 60 k-points, bands at 3 k-points): 19 s on 16 vCPUs (AMD EPYC).", "HSE06 single point, 2 runs (9 k-points, cell with vacuum): 3.0 min (18 atoms) and 24 min (30 atoms) on 16 vCPUs (AMD EPYC).", "Together these used 11 vCPU-hours.", "These runs were for 5 cuts of its faces together."]}}